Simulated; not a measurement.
{"formula": "Ag2Al2TeSe3", "space_group": "C2", "property": "Seebeck coefficient against doping and temperature", "of": {"carriers": "holes"}, "method": {"name": "Boltzmann equation at a constant relaxation time, on HSE06's bands with spin–orbit coupling, as our own script fitted them to its levels and r²SCAN's", "program": "The DFT code and BoltzTraP2 26.3.1"}, "notes": ["BoltzTraP2 interpolated the bands from 397 k-points that symmetry leaves distinct, and misses further points near the edges by about 1 meV.", "Each mass is that of one parabolic band with as many holes and the same conductivity or Seebeck coefficient.", "The values without an axis are for grains of all orientations side by side. In so low a symmetry the axes are the conductivity's principal ones, which are found anew at each doping and temperature.", "While one sign of carrier conducts, the coefficient depends on how the relaxation time changes with energy, and not on its length. The second set of values has scattering in proportion to the density of states, which in doped crystals missed measurements by more, nearly always falling short, and sometimes had the wrong sign.", "Doping only moves the Fermi level in the static crystal's bands, which is crude at 10²¹ per cm³. Phonon drag and polarons are left out, and whether the crystal can be so doped or so heated isn't calculated.", "The remaining notes are on the crystal's structure and ground state.", "r²SCAN+rVV10 puts Cu's and Ag's filled d levels too high, so such a compound's gap is typically 0.6 to 1.1 eV too narrow, and can close."], "caution": "Some of these results are doubtful; see the notes after them.", "structure": {"cell": {"a": 12.573, "b": 6.013, "c": 6.137, "beta": 117.71}, "sites": [["Ag", "4c", 0.133, 0, 0.873], ["Al", "4c", 0.129, 0.5251, 0.3892], ["Te", "2a", 0, 0.2886, 0], ["Se", "2b", 0, 0.7369, 0.5], ["Se", "4c", 0.2495, 0.2697, 0.7107]], "relaxed_in": "r²SCAN+rVV10", "starting_structure": "a calculated one from the Open Quantum Materials Database"}, "values": {"net_doping_per_cm3": [1e+18, 1e+19, 1e+20, 1e+21], "seebeck_coefficient_microvolt_per_K": {"300 K": [472, 285, 152, 82], "600 K": [653, 456, 275, 130], "900 K": [732, 534, 340, 162]}, "seebeck_coefficient_with_scattering_by_density_of_states_microvolt_per_K": {"300 K": [364, 176, 37, -5], "600 K": [507, 311, 130, 16], "900 K": [601, 403, 212, 59]}, "seebeck_coefficient_by_axis_microvolt_per_K": {"best conducting": {"300 K": [449, 262, 129, 100], "600 K": [622, 426, 246, 144], "900 K": [715, 517, 326, 170]}, "second": {"300 K": [495, 307, 164, 76], "600 K": [661, 464, 279, 126], "900 K": [734, 536, 341, 162]}, "third": {"300 K": [501, 312, 181, 68], "600 K": [692, 495, 310, 117], "900 K": [750, 552, 354, 153]}}, "conductivity_over_relaxation_time_1e18_per_ohm_m_s": {"300 K": [0.04, 0.38, 3.1, 20], "600 K": [0.024, 0.24, 2.2, 16], "900 K": [0.016, 0.16, 1.5, 12]}, "conductivity_over_relaxation_time_by_axis_1e18_per_ohm_m_s": {"best conducting": {"300 K": [0.063, 0.59, 4.2, 21], "600 K": [0.03, 0.29, 2.6, 17], "900 K": [0.018, 0.17, 1.7, 13]}, "second": {"300 K": [0.033, 0.33, 3.0, 20], "600 K": [0.023, 0.23, 2.1, 15], "900 K": [0.015, 0.15, 1.5, 12]}, "third": {"300 K": [0.024, 0.23, 2.2, 19], "600 K": [0.019, 0.19, 1.9, 15], "900 K": [0.015, 0.15, 1.4, 11]}}, "fermi_level_below_the_valence_band_top_eV": {"300 K": [-0.07, -0.01, 0.08, 0.2], "600 K": [-0.24, -0.12, 0.01, 0.16], "900 K": [-0.45, -0.27, -0.09, 0.11]}, "conductivity_mass_in_electron_masses": {"300 K": [0.71, 0.73, 0.9, 1.4], "600 K": [1.2, 1.2, 1.3, 1.8], "900 K": [1.8, 1.8, 1.8, 2.3]}, "seebeck_mass_in_electron_masses": {"300 K": [0.85, 0.9, 1.3, 2.9], "600 K": [1.7, 1.7, 1.9, 2.5], "900 K": [2.1, 2.1, 2.2, 2.3]}, "highest_power_factor_over_relaxation_time_1e10_W_per_m_K2_s": {"300 K": 14, "600 K": 27, "900 K": 33}, "doping_at_that_power_factor_per_cm3": {"300 K": 8e+20, "600 K": 7e+20, "900 K": 8e+20}, "seebeck_coefficient_at_that_power_factor_microvolt_per_K": {"300 K": 90, "600 K": 150, "900 K": 176}, "with_a_coefficient_of_at_least_100_microvolt_per_K": {"highest_power_factor_over_relaxation_time_1e10_W_per_m_K2_s": {"300 K": 13}, "doping_at_that_power_factor_per_cm3": {"300 K": 6e+20}, "seebeck_coefficient_at_that_power_factor_microvolt_per_K": {"300 K": 101}}, "gap_of_these_bands_eV": 2.12}, "ground_state": {"method": "r²SCAN+rVV10", "program": "dft", "energy_above_hull_meV_per_atom": 29, "magnetic_order": "none"}, "notes_on_the_results": {"notes": ["The bands are r²SCAN's, corrected by a fit to HSE06's own levels at 45 k-points. Near the edges the fit misses a point that is left out of it by about 3 meV, on average.", "The bands have a gap of 2.12 eV, against a gap of 1.66 eV in r²SCAN with spin–orbit coupling.", "Within 0.3 eV of their top, the valence bands have maxima at Γ (one valley), at a point near k = (0.53, 0, 0.38) (2 valleys, with one spin, 0.16 eV lower), at Γ (one valley, 0.20 eV lower), at a point near k = (0, 0.53, 0) (2 valleys, with one spin, 0.24 eV lower) and further off at other points. Here k is in the reciprocal axes of the conventional cell. Valleys with a barrier of under 15 meV between them count as one. Where the coupling parts the spins, a valley that is named for a point may lie beside it.", "The highest power factor is sought among the dopings of 10¹⁷ to 10²¹ per cm³ that give the coefficient the carriers' own sign, and leave the Fermi level within 0.5 eV of the gap. At 300 K its coefficient is under 100 μV/K in size, so the carriers' own conduction of heat would leave a poor thermoelectric."], "on_the_method": {"known_error": "In our only tests with gaps over 1 eV in r²SCAN, on three oxides and TiCoSb, whose gaps reach 2.2 eV, it fell short of all 14 measured coefficients, typically by a third."}}, "run_times": {"this_property": ["r²SCAN single point, 2 runs (8 atoms): 8 s (50 k-points) and 30 s (200 k-points) on 4 vCPUs.", "r²SCAN single point with band energies, 2 runs (8 atoms, 50 k-points): 9 s (bands at 5 k-points) and 18 s (bands at 106 k-points) on 4 vCPUs (AMD EPYC).", "r²SCAN+SOC single point with band energies, 8 runs (8 atoms, 50 k-points): from 9 s (bands at 5 k-points) to 99 s (bands at 80 k-points) on 16 vCPUs (AMD EPYC), summing to 4.7 min.", "Gaussian-process model of a hybrid's correction to the bands, 3 runs: 2 s each on 4 vCPUs (AMD EPYC), summing to 6 s.", "HSE06+SOC single point with band energies, 2 runs (8 atoms, 16 k-points, light settings): 3.1 min (bands at 21 k-points) and 3.3 min (bands at 17 k-points) on 16 vCPUs (AMD EPYC).", "BoltzTraP2, band interpolation and Boltzmann transport (8 atoms, 12 bands, 397 irreducible k-points): 21 s on 4 vCPUs (AMD EPYC).", "BoltzTraP2, band interpolation and search for valleys (8 atoms, 12 bands, 397 irreducible k-points): 16 s on 4 vCPUs (AMD EPYC).", "Together these used 3.1 vCPU-hours."]}}